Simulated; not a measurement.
{"film": "amorphous In–Ga oxide (In:Ga = 1:2)", "defect": "an oxygen vacancy", "series": "Oxygen vacancies in amorphous In–Ga oxide (In:Ga = 1:2), from site to site", "method": "Plane-wave PAW DFT in our DFT code, at the one k-point (¼, ¼, ¼) and at the film's own fixed lattice. r²SCAN found the structures, with the middle of a smooth cutoff at 330 eV in the searches and then at 540 eV. HSE06, DD-PBE0 and HISS are single points at those structures, at 510 eV. DD-PBE0 has 1/ε∞ = 0.284 of exact exchange, by the film's calculated ε∞, and HISS is a double range-separated hybrid. An even number of electrons was relaxed without spin, and then tested for a lower magnetic state in r²SCAN, but in the hybrids only at saddles with a narrow gap. \"HSE06, relaxed\" is no single point, but has each structure converged again in HSE06. At each charge DFT relaxed starting structures about the site, and for a full shell that stayed there a learned potential proposed more. The lowest form at the site was taken, which needn't be the lowest in the cell. Where hops were searched, it then settled, step by step, into any lower minimum that it reaches with its electrons kept, either over less than 0.2 eV or, if that minimum is no hop away, by a way no higher than its lowest hop. Values are for the settled form unless they say otherwise. A vacancy lies at that O site of the perfect film which is left over when all O are matched to those by the least movement, so it can move while trapped electrons stay on some of the same metals. An ionised one often settles at another site, and its main level then includes that move. Annealing, which wasn't done, would let an ionised one find lower sites and the glass close up further about it, and so raise its levels. A formation energy has the Fermi level at the conduction edge, counts O from ½O₂ and H from ½H₂ at rest, and has Kumagai and Oba's correction for a charge's images. A level (q/q′) is the Fermi level at which those charges tie. Levels are counted from the same method's conduction edge in the perfect cell, with its atoms at rest, so a negative one is in the gap and a positive one in the band. That edge is at Γ, from a 2×2×2 mesh. Electrons that spread over more than a quarter of the atoms are the band's, and give no value. Atoms' shares and charges, lengths and harmonic wavenumbers are r²SCAN's. A free energy adds the ideal gas and three modes for each atom that comes or goes, and no other change in the film's vibrations or edges. To see whether the glass itself had relaxed, each full shell's form was undone, with any missing O put back in the best of up to 25 holes. A form one hop away wasn't, and may include such a gain. It's the end of one of the lowest few hops, and others may end lower. In, Ga and Zn count as bonded to O within 2.65, 2.35 and 2.5 Å, and to H within 2.45, 2.2 and 2.25. A bond to O is broken or made if it passes that by 0.15 Å on both sides. Coordinates are in Å from the O, the vacant site, the H or the middle of two H.", "film's_making": "The film is modelled by 8 cubic, periodic and stoichiometric cells of 180 atoms, with no surface and no hydrogen of their own. A learned potential cooled each from a melt, at 10 K/ps from 1,900 to 700 K, at no pressure. r²SCAN relaxed the cells to zero pressure, though a cube keeps a shear stress of about 1 GPa, and aged them: it put a vacancy (neutral, and +2) or a proton at each O, or a hydride beside each metal atom, relaxed, undid that and relaxed again, and kept any form that was over 0.04 eV lower with no O–O or metal–metal bond. A wider search can still find lower ones. A sputtered or ALD film isn't made so, and its structure may differ.", "known_errors": "At 34 sites r²SCAN's search was repeated with twice the effort and another seed. Of their 60 forms, 49 kept their energy within 0.05 eV. Seven came out lower, by up to 0.4 eV (about 30% of r²SCAN's gap), and four higher, by up to 0.75. Forms in five compositions were relaxed again in cells eight times as large, in r²SCAN at the lower cutoff and with no new search. Some bare vacancies then gave their electrons to the band, and fell by 0.4 to 1.5 eV (30% of r²SCAN's gap or more), so the small cell can hold forms that a film wouldn't. They were all three neutral ones whose filled level lay within 0.3 eV of the conduction edge, three of 13 from there to 0.7, and seven of nine at +1 within 0.6, but none of 13 deeper forms. With electrons kept at the defect, 39 levels moved by 0.05 eV (root mean square; 4% of that gap), and 81 formation energies by 0.06, but 20 others, in which more than five atoms move over 0.5 Å, by 0.18 (15%). At the same structures, 16 r²SCAN levels differed in VASP by 0.04 eV, and 40 formation energies by 0.07 (root mean squares; 3 and 5% of the gap). From each method's conduction edge, 29 levels lay on average 0.57 eV higher in r²SCAN than in the RPA with G₀W₀'s edge, and 0.40 higher in HSE06 (19 and 14% of G₀W₀'s gap). DD-PBE0's and HISS's differed from the RPA's by 2 and 5% of it (root mean squares), though their gaps are 17% wider. Where the ionised vacancy barely stays at its site, how far it settles depends on the search. ", "lab_check": "We found no measured thermodynamic level or formation energy of this defect in an amorphous film, so those and their trends with composition are unchecked. In crystalline ZnO, each method makes the vacancy deep, with no stable +1 charge, as is observed. Its filled level's depth there was 32% (1.0 eV) less than its absorption peak's energy in HSE06, which misses our bar of 0.8 eV, and 9 to 11% less in DD-PBE0 and HISS. With no bar set, 53 neutral vacancies' filled levels in amorphous InGaZnO₄ were compared with the mean optical depths of states in two sorts of transistor, which were put down to vacancies only by comparison with DFT. On average HSE06's were 17 and 31% too shallow, DD-PBE0's 36 and 13% too deep, and HISS's within 15%. HSE06's gap of amorphous InGaZnO₄ is 21% under measured ones, and DD-PBE0's and HISS's are 8 to 9% over.", "cell": {"atoms": "In24 Ga48 O108", "side_Å": 13.1, "film's_density_g/cm³": 5.82}, "site": "cell 2, site 166 (Ga4), an O that was chosen at random, apart from its cell's others", "that_O_in_the_perfect_film": {"its_metals_(and_how_many_O_each_has)": "Ga at 1.88 Å (4 O), Ga at 1.94 Å (5 O), Ga at 2.03 Å (5 O), Ga at 2.07 Å (6 O)", "Bader_charge_e": -1.35, "electron's_potential_energy_over_the_mean_at_O_eV": -0.09, "atoms_within_3.5_Å_xyz": "O 0.00 0.00 0.00; Ga 0.54 1.77 0.29; Ga -1.21 0.42 -1.45; Ga -0.05 -0.99 1.77; Ga 0.87 -1.63 -0.93; O -0.94 -1.43 -1.75; O -0.53 2.23 -1.19; O 0.60 -2.42 0.76; O 1.26 0.39 2.25; O -1.87 -0.87 2.03; O 2.31 1.73 -0.21; O -0.40 2.43 1.70; O 1.48 -0.20 -2.60; O 2.79 -1.22 -0.38; O -2.94 0.50 -0.75; Ga -3.12 0.09 1.07; Ga 3.28 0.33 0.50"}, "cell's_gap_eV": {"r²SCAN": 1.99, "HSE06": 3.05, "DD-PBE0": 4.08, "HISS": 4.0, "HSE06, relaxed": 3.09}, "calculated_static_permittivity_in_the_correction": 12.8, "charges": [{"charge": "+2", "starting_structures": "28, of which 1 went to another place or bonding", "film's_change": {"furthest_move": "In by 0.95 Å", "move_over_0.5_Å": "1 In and 1 O", "bonds_broken": "3 In–O and 1 Ga–O", "bonds_made": "4 In–O and 1 Ga–O"}, "atoms_within_3.5_Å_xyz": "O 0.80 0.58 1.83; Ga 0.57 1.96 0.46; Ga -0.08 -1.07 1.82; Ga -1.32 0.47 -1.63; O -0.92 -1.32 -1.53; Ga 1.13 -1.60 -1.10; O -0.60 2.05 -0.99; O 0.66 -2.24 0.64; O 1.18 -0.03 -2.24; O -1.88 -0.85 1.87; O 2.25 1.74 -0.19; O 2.91 -1.21 -0.41; O -3.05 0.54 -0.90; Ga 3.23 0.35 0.54; O -0.43 2.79 1.72; Ga -3.15 0.16 0.97", "formation_energy_eV": {"r²SCAN": 3.78, "HSE06": 3.95, "DD-PBE0": 4.86, "HISS": 4.88, "HSE06, relaxed": 3.99}, "of_which_the_images'_correction_in_r²SCAN_eV": 0.34, "a_lower_form_one_hop_away": {"hop": "the vacancy moves", "barrier_in_r²SCAN_eV": 0.27, "formation_energy_eV": {"r²SCAN": 3.63, "HSE06": 3.74, "DD-PBE0": 4.62, "HISS": 4.56, "HSE06, relaxed": 3.8}}}, {"charge": "+1", "starting_structures": "4, of which 3 gave electrons to the conduction band", "trapped_electrons": {"of_the_highest_filled_level": "Ga with 3 O has 29% (and gains 0.56 e), Ga with 3 O has 12% (and gains 0.26 e)", "closest_of_those_metals": "Ga–Ga at 2.76 Å, against 2.82 in the perfect film"}, "film's_change": {"furthest_move": "O by 1.42 Å", "move_over_0.5_Å": "3 O and 1 Ga", "bonds_broken": "1 Ga–O", "bonds_made": "1 In–O"}, "trapped_electrons'_Kohn–Sham_level_eV": {"r²SCAN": -1.73, "HSE06": -2.48, "DD-PBE0": -3.47, "HISS": -3.29, "HSE06, relaxed": -2.38}, "formation_energy_eV": {"r²SCAN": 4.84, "HSE06": 5.04, "DD-PBE0": 5.57, "HISS": 5.89, "HSE06, relaxed": 5.06}, "of_which_the_images'_correction_in_r²SCAN_eV": 0.12}, {"charge": "0", "starting_structures": "35, of which 6 gave electrons to the conduction band", "trapped_electrons": {"of_the_highest_filled_level": "Ga with 3 O has 24% (and gains 0.81 e), Ga with 3 O has 15% (and gains 0.45 e)", "closest_of_those_metals": "Ga–Ga at 2.42 Å, against 2.82 in the perfect film"}, "film's_change": {"furthest_move": "O by 1.49 Å", "move_over_0.5_Å": "3 O and 1 Ga", "bonds_broken": "1 Ga–O", "bonds_made": "1 In–O and 1 Ga–O"}, "atoms_within_3.5_Å_xyz": "Ga -1.14 0.51 -1.34; Ga 0.32 2.05 -0.17; O -0.75 -1.33 -1.58; Ga -0.09 -1.11 1.96; Ga 0.99 -1.89 -0.93; O 1.15 0.29 2.11; O 0.58 -2.37 0.81; O 2.13 1.64 -0.32; O -1.88 -0.89 1.95; O -0.39 2.42 1.52; O 2.75 -1.26 -0.40; O -2.99 0.40 -0.87; O 1.57 -0.26 -2.73; Ga 3.14 0.36 0.51; Ga -3.16 0.06 0.99", "trapped_electrons'_Kohn–Sham_level_eV": {"r²SCAN": -1.37, "HSE06": -2.1, "DD-PBE0": -3.06, "HISS": -2.81, "HSE06, relaxed": -2.11}, "formation_energy_eV": {"r²SCAN": 3.73, "HSE06": 3.64, "DD-PBE0": 3.73, "HISS": 4.07, "HSE06, relaxed": 3.64}}], "level_(+2/0)_from_the_conduction_edge_eV": {"r²SCAN": -0.03, "HSE06": -0.15, "DD-PBE0": -0.56, "HISS": -0.41, "HSE06, relaxed": -0.18}, "that_level_with_the_lower_forms_one_hop_away_eV": {"r²SCAN": 0.05, "HSE06": -0.05, "DD-PBE0": -0.45, "HISS": -0.24, "HSE06, relaxed": -0.08}, "stable_charge_at_the_conduction_edge,_before_any_hop": {"r²SCAN": "0", "HSE06": "0", "DD-PBE0": "0", "HISS": "0", "HSE06, relaxed": "0"}, "those_methods_agree_on_it": true, "levels_with_every_charge_at_the_chosen_site_eV": {"(+2/+1)": {"r²SCAN": 1.06, "HSE06": 1.09, "DD-PBE0": 0.72, "HISS": 1.01, "HSE06, relaxed": 1.07}, "(+1/0)": {"r²SCAN": -1.11, "HSE06": -1.4, "DD-PBE0": -1.85, "HISS": -1.82, "HSE06, relaxed": -1.42}}, "correlation_energy_U_there,_the_second_electron's_level_less_the_first's_eV": {"r²SCAN": -2.17, "HSE06": -2.49, "DD-PBE0": -2.57, "HISS": -2.83, "HSE06, relaxed": -2.49}, "notes": ["At charge +1, the program warns of unconfirmed_state in r²SCAN.", "In r²SCAN, the other charge is the stable one after that hop."], "note_on_the_runs": "A run of rough relaxations has up to four, with the time of all and the steps of the longest.", "run_times": ["rough r²SCAN relaxations of a search, in our DFT code, 19 runs (179 to 180 atoms): 43 to 311 s each on 8 vCPUs (AMD EPYC).", "relaxations with a learned potential, and not DFT, 2 runs (179 atoms): 7 to 8 s each on one shared H100.", "rough r²SCAN relaxations of a search, in our DFT code, 10 runs (179 to 180 atoms): 219 to 1,147 s each on 4 vCPUs (AMD EPYC, Intel Xeon).", "r²SCAN relaxation and single point, in our DFT code, 4 runs (179 to 180 atoms): 210 to 774 s each on 8 vCPUs (AMD EPYC, Intel Xeon).", "single points in HSE06, DD-PBE0, HISS, with the search for lower states, in our DFT code, 4 runs (179 to 180 atoms): 39 to 156 s each on one H100.", "HSE06 relaxation and single point, in our DFT code, 4 runs (179 to 180 atoms): 22 to 67 s each on one H100.", "the molecule O₂ in each method, in our DFT code (2 atoms): 44 s on one H200.", "r²SCAN force constants by finite differences, in our DFT code (180 atoms): 826 s on 8 vCPUs (Intel Xeon).", "single points in r²SCAN, HSE06, DD-PBE0, HISS, with the search for lower states, in our DFT code (180 atoms): 136 s on one H100.", "single points in HSE06, with the search for lower states, in our DFT code (180 atoms): 40 s on one H100."]}